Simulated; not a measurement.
{"formula": "VZnSn4", "space_group": "P4/mcc", "property": "plasma frequency and Fermi velocity", "method": {"name": "r²SCAN", "program": "The DFT code and BoltzTraP2 26.3.1", "known_error": "In our tests on 28 metals, its plasma frequencies missed the measured ones by 13% in the median and were mostly too high, most of all in the magnets Fe and FeSn, at 1.7 and 2.6 times the measured."}, "notes": ["BoltzTraP2 interpolated the bands from 1320 irreducible k-points. The sums over the Fermi surface are at 300 K, without spin–orbit coupling. The plasma frequency is Drude's, unscreened. All electrons are taken to have one mean free path λ, which isn't calculated. Correlations that make electrons heavier are left out.", "These are the figures of the magnetic order that is given, and can change much with that order.", "The remaining notes are on the crystal's structure and ground state.", "r²SCAN puts grey tin, the reference for Sn, about 0.1 eV per atom too far below white tin, the metal (against the real difference in Mehl et al., arXiv:2010.07168). So a metal's formation energy can be about 0.1 eV too high for each Sn atom, as our fit to measured intermetallics also finds, with a wide scatter. That changes its energy above the hull only where elemental Sn is a competing phase."], "caution": "The crystal's structure or ground state is in some doubt; see the notes after the results.", "structure": {"cell": {"a": 6.863, "c": 5.559}, "sites": [["V", "2a", 0, 0, 0.25], ["Zn", "2c", 0.5, 0.5, 0.25], ["Sn", "8m", 0.1391, 0.3305, 0]], "relaxed_in": "r²SCAN", "starting_structure": "a calculated one from the Alexandria database"}, "values": {"plasma_frequency_eV": 3.12, "rms_fermi_velocity_1e5_m_per_s": 3.97, "resistivity_times_mean_free_path_1e-16_ohm_m2": 22.2, "lowest_plasma_frequency_eV": 2.84, "highest_plasma_frequency_eV": 3.61, "resistivity_times_mean_free_path_along_best_axis_1e-16_ohm_m2": 16.9, "resistivity_times_mean_free_path_along_worst_axis_1e-16_ohm_m2": 26.4}, "ground_state": {"method": "r²SCAN", "program": "dft", "energy_above_hull_meV_per_atom": 149, "magnetic_order": "antiferromagnetic"}, "notes_on_the_results": {"notes": ["The plasma frequency is 2.84 eV in the ab plane and 3.61 along c, with a root mean square of 3.12. On their own k-mesh, these sums have 0.51 states per eV and atom at the Fermi level.", "The resistivity times λ is 26.4 × 10⁻¹⁶ Ω m² in the ab plane and 16.9 along c, with a harmonic mean of 22.2.", "The remaining notes are on the crystal's structure and ground state.", "Only some starts reach its moments, and DFT often gives such a metal moments that the real one lacks, so this one's may not be real."]}, "run_times": {"this_property": ["r²SCAN single point with band energies, 10 runs (12 atoms, 350 k-points, spin-polarised): from 37 s (bands at 42 k-points) to 3.6 min (bands at 320 k-points) on 16 vCPUs, summing to 19 min.", "BoltzTraP2, band interpolation and Boltzmann transport, 5 runs (12 atoms, 14 bands): from 4 s (42 irreducible k-points) to 15 s (1,320 irreducible k-points) on 4 vCPUs (AMD EPYC), summing to 35 s.", "Together these used 5.0 vCPU-hours."]}}